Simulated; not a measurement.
{"formula": "FePtP", "space_group": "P4/nmm", "property": "electric field gradients and quadrupole couplings", "method": {"name": "r²SCAN", "program": "dft", "known_error": "In our tests on 74 crystals, none a known magnet or with a U, 83 quadrupole couplings lay typically 10% from the measured ones, but small ones can be far off, and in four salts with nearly degenerate d orbitals Fe's Mössbauer splittings were mostly 1.6 to 3 times too large."}, "notes": ["The gradients are for atoms at rest. Vzz is the tensor's principal value of largest size.", "Spin–orbit coupling is left out, which can move the gradients at and beside Pt. In our tests it moved some heavy elements' by next to nothing, and Bi's in Bi₂Se₃ by over half.", "The gradients are those of the magnetic state, whose order, uneven filling of the orbitals or slight distortion can give a site a gradient or an asymmetry that the structure's symmetry forbids. Where it makes a site's atoms differ, the largest is given.", "The remaining notes are on the crystal's structure and ground state.", "r²SCAN puts the magnetic metals Cr, Fe and Co too low in energy beside many of their compounds, so one that has been made can seem unstable, most of all where that element is among its competing phases.", "In square sheets of Fe in tetrahedra, r²SCAN gives moments that are too large, and often a gap. Real crystals with such sheets are mostly metals, with smaller moments or, as in FeSe and LiFeAs, no magnetic order.", "r²SCAN can give a metal moments that are too large, or that the real one lacks, and can choose the wrong order."], "caution": "Some of these results are doubtful; see the notes after them.", "structure": {"origin_choice": 2, "cell": {"a": 3.718, "c": 5.683}, "sites": [["Fe", "2a", 0.75, 0.25, 0], ["Pt", "2c", 0.25, 0.25, 0.3899], ["P", "2c", 0.25, 0.25, 0.7868]], "relaxed_in": "r²SCAN", "starting_structure": "a calculated one from the Alexandria database"}, "values": {"sites": {"Fe": {"Vzz_1e21_V_per_m2": 3.95, "asymmetry": 0.0, "Vzz_axis": "along c"}, "Pt": {"Vzz_1e21_V_per_m2": null}, "P": {"Vzz_1e21_V_per_m2": -0.87, "asymmetry": 0.0}}}, "ground_state": {"method": "r²SCAN", "program": "dft", "energy_above_hull_meV_per_atom": 237, "magnetic_order": "antiferromagnetic"}, "notes_on_the_results": {"notes": ["In 10²¹ V/m², Vzz comes out as −5.52 (asymmetry 0.00) at Pt. That isn't given as a value, since it's what is left of large parts that cancel, on which our codes have disagreed.", "By Löwdin's projections, Fe's d orbitals hold 7.02 electrons, and dxy + dx²−y² − (dxz + dyz)/2 − dz² is +0.09, with z along the axis of Vzz. These counts move charge from anions to cations, so they compare only between sites with like neighbours, and to about 0.03 electron. A positive imbalance makes Vzz more positive, but uneven p orbitals, which aren't counted, often outweigh it.", "At P, a coarser mesh of k-points may change the gradient by up to a quarter, or by 0.04 × 10²¹ V/m² where it is small."]}, "run_times": {"this_property": ["r²SCAN single point with electric field gradients, 2 runs (12 atoms, spin-polarised): 22 s (588 k-points) and 53 s (1,152 k-points) on 16 vCPUs.", "r²SCAN single point (12 atoms, 588 k-points, spin-polarised): 23 s on 16 vCPUs (AMD EPYC).", "Together these used 26 vCPU-minutes."]}}